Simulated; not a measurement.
{"material": "amorphous SiO₂/largely crystalline HfO₂ with an oxide layer of 50% Ag and 50% Tl", "family": "dipole layers between amorphous silica and largely crystalline hafnia", "design": {"dopant": "Ag", "codopant": "Tl", "share": 50}, "added_cations_1e14_per_cm2": {"Ag": 3.63, "Tl": 3.63}, "method": "Learned potentials made this structure. NEP89 quenched the two films, and PET-MAD relaxed them, and then, with every mass set to 25 u, melted the middle of the stack at 5000 K, held it at 3200 K for 4.5 ps, cooled it to 1400 K in 9 ps and then to 100 K, and relaxed it. r²SCAN at 500 eV (PAW, Γ point, dipole correction) then relaxed it for up to 12 steps, towards 0.12 eV/Å. Atoms tagged 0 stayed where the potentials put them, and those tagged 2 moved as one body. The undoped stacks' and crystalline oxides' values were calculated beforehand in the DFT code, with the same PAW files. A threshold shift is the vacuum step of a blank, which is the same stack with a layer of HfO₂, less this stack's.", "check_against_measurements": "This method missed its check: for six elements, differences between mean shifts were 0.32 V off, where 0.25 was allowed and predicting no change gives 0.44. That supports a large change's direction, and not its size. The other quantities are unchecked. No measured shift was compared for Ag. No measured shift was compared for Tl.", "limits": "There is no silicon channel, gate metal or fixed charge, and the layer was put at the interface by hand. The potentials have no explicit long-range electrostatics. PET-MAD's energies favour large dipoles more than r²SCAN's do, so it probably exaggerates differences between layers. The slab's free faces can set its gap. The melt's height is fixed by an assumed volume for each oxide, which the added thickness mostly repeats.", "note": "This is one small glass. Its step scatters from glass to glass by 0.6 to 1.2 V, depending on the layer, so only the mean of many is a prediction. A state's shares are as the DFT code divides it among the atoms, and another division would give other shares.", "zero_of_the_shifts": "The blank only adds HfO₂ to HfO₂, which should shift nothing, yet its vacuum step lies 0.26 ± 0.05 V from that of the stack with no layer, for an unknown cause. So the zero of these shifts is unsure by about that much, and those from the blank were mostly more negative than the measured ones.", "threshold_shift_of_all_cells_V": {"mean": -0.949, "standard_error": 0.081, "cells": 123, "mean_from_the_stack_with_no_layer": -0.672}, "r2SCAN": {"vacuum_step_hafnia_less_silica_eV": -0.33, "slab_gap_eV": 2.587, "highest_filled_state_shares": {"O": 0.53, "Si": 0.01, "Hf": 0.03, "Tl": 0.34, "Ag": 0.09}, "lowest_empty_state_shares": {"O": 0.51, "Si": 0.12, "Hf": 0.0, "Tl": 0.02, "Ag": 0.35}, "threshold_shift_V": -1.255, "largest_force_left_eV_per_angstrom": 0.1, "dopants": {"Ag": {"effective_coordination_number": 3.32, "oxygen_bond_angstrom": 2.401, "share_of_its_oxygens_on_Si": 0.79, "share_of_its_oxygens_on_Hf": 0.36}, "Tl": {"effective_coordination_number": 2.66, "oxygen_bond_angstrom": 2.514, "share_of_its_oxygens_on_Si": 0.4, "share_of_its_oxygens_on_Hf": 0.7}}, "Si_O_Si_bridges": 45, "oxygens_on_one_Si": 7, "O_O_bonds": 0}, "structure_from_the_learned_potentials": {"cell_angstrom": [10.5, 10.5, 29.0], "elements": "O O Si O O O O Si O O O Si O O O Si O Si Si O O O O O O O Si O Si Si O O O Si O O Si O Si O Si O O O O Si O O Si O Si O O O O Si O O Si O O Si Si O O Si Si O Si Si O O O Hf O Hf O Hf Hf Hf Hf Hf O O O O O Hf O O O O O O O Hf O Hf O Hf O Hf O O Hf O Hf O Hf O O O Hf O O O O Hf O O O O O Hf O Hf Hf O O O Hf O Hf O O O O Hf O Hf O O O O O O O Tl Tl Ag Ag Tl Ag Tl O Ag", "tags": "011101100111100111110100110110010101000001100110000011000111101100001101111222121222221211121211222122211122121111222122121211211211111122222121111111111111", "positions_angstrom": [[8.967, 6.445, 8.373], [6.142, 1.059, 12.264], [0.644, 4.105, 13.69], [4.995, 6.767, 9.884], [9.405, 0.626, 8.259], [7.858, 5.656, 15.345], [8.947, 4.813, 10.384], [9.169, 3.607, 6.504], [5.308, 5.463, 5.545], [6.624, 5.434, 11.539], [3.948, 10.036, 12.415], [6.176, 6.937, 10.985], [2.28, 0.495, 14.768], [7.286, 8.563, 8.136], [1.901, 3.538, 7.786], [0.782, 2.187, 11.349], [10.38, 0.988, 10.669], [2.139, 4.285, 9.376], [9.31, 0.158, 9.783], [3.162, 9.241, 10.012], [4.008, 9.13, 7.625], [3.845, 4.446, 9.117], [6.119, 5.39, 7.978], [0.86, 5.498, 9.046], [7.898, 0.624, 10.458], [7.959, 2.985, 12.122], [3.455, 10.267, 8.621], [7.9, 3.013, 16.083], [2.411, 1.734, 13.757], [6.698, 5.622, 6.426], [3.082, 10.198, 5.464], [1.572, 2.949, 10.17], [2.336, 0.606, 7.797], [4.889, 0.605, 13.187], [7.866, 4.524, 6.079], [0.099, 3.306, 12.347], [9.377, 0.523, 6.632], [7.292, 7.122, 6.07], [1.704, 3.716, 6.183], [3.676, 7.601, 5.33], [1.979, 0.696, 6.202], [1.702, 1.328, 12.352], [5.355, 8.082, 11.801], [3.804, 6.419, 7.51], [4.608, 0.813, 9.144], [2.598, 5.947, 12.293], [6.648, 3.054, 10.215], [8.884, 2.026, 6.18], [8.414, 7.812, 9.047], [9.402, 3.874, 8.089], [4.685, 5.792, 8.701], [0.396, 0.261, 6.054], [10.07, 4.229, 14.918], [3.951, 5.521, 12.993], [2.661, 4.949, 5.62], [9.754, 5.168, 8.994], [0.123, 4.007, 5.822], [1.26, 5.543, 13.222], [7.602, 4.201, 11.058], [2.365, 5.248, 10.843], [7.581, 7.46, 10.402], [7.172, 8.71, 6.502], [8.713, 4.432, 15.844], [3.988, 1.973, 13.345], [8.358, 9.813, 6.134], [4.127, 9.036, 6.009], [3.829, 6.07, 5.927], [2.122, 2.226, 5.626], [3.813, 8.718, 11.508], [7.138, 1.809, 11.263], [5.762, 9.239, 5.837], [9.471, 8.986, 9.616], [2.494, 4.368, 17.907], [3.723, 10.424, 16.132], [9.298, 9.849, 17.963], [3.921, 9.388, 22.135], [0.419, 5.506, 23.615], [2.168, 1.551, 23.239], [3.835, 8.272, 18.271], [7.416, 4.144, 22.145], [5.707, 5.867, 19.519], [2.169, 6.803, 23.243], [9.159, 5.554, 21.664], [7.421, 7.951, 23.67], [9.157, 0.303, 21.652], [0.419, 7.949, 23.666], [2.202, 9.894, 17.862], [0.418, 4.14, 22.141], [7.312, 9.837, 19.788], [3.887, 9.571, 20.017], [5.87, 1.958, 18.281], [5.672, 8.273, 21.855], [5.619, 4.526, 17.937], [2.168, 5.553, 21.66], [0.512, 9.59, 20.027], [0.484, 8.576, 17.75], [7.416, 2.698, 23.668], [7.418, 9.39, 22.136], [9.165, 3.027, 21.852], [9.09, 5.633, 19.456], [9.168, 8.273, 21.851], [0.418, 9.388, 22.137], [7.413, 0.256, 23.61], [0.4, 4.831, 19.973], [7.644, 8.383, 18.22], [0.57, 1.602, 19.189], [9.164, 1.553, 23.238], [5.667, 3.027, 21.854], [2.118, 0.457, 19.567], [5.67, 5.555, 21.662], [3.981, 4.325, 20.042], [9.468, 7.277, 18.33], [7.336, 3.273, 18.043], [3.488, 1.796, 16.88], [3.92, 0.254, 23.608], [2.17, 3.024, 21.849], [0.419, 2.697, 23.661], [9.396, 0.494, 19.558], [5.666, 0.304, 21.65], [3.919, 7.948, 23.666], [7.444, 4.388, 19.886], [2.169, 8.274, 21.851], [7.488, 6.889, 19.778], [5.67, 6.802, 23.248], [7.451, 8.681, 16.328], [4.05, 3.119, 18.217], [5.667, 1.549, 23.238], [5.721, 7.44, 18.151], [3.928, 6.808, 19.761], [0.411, 0.256, 23.608], [5.468, 0.419, 19.495], [9.028, 4.629, 17.555], [2.301, 5.558, 19.486], [1.892, 7.225, 18.387], [0.298, 8.578, 15.883], [5.021, 10.012, 17.796], [7.416, 5.507, 23.626], [9.168, 6.804, 23.247], [3.916, 2.696, 23.668], [3.919, 4.14, 22.142], [2.166, 0.301, 21.656], [3.75, 1.66, 19.661], [3.919, 5.506, 23.617], [3.634, 8.42, 16.288], [2.686, 7.617, 11.975], [5.217, 0.121, 14.685], [1.802, 3.127, 14.308], [8.66, 7.7, 14.464], [5.143, 6.345, 15.252], [4.51, 3.72, 11.823], [0.587, 3.185, 17.564], [5.43, 2.328, 7.695], [1.584, 7.575, 9.647], [10.172, 0.134, 15.066], [8.372, 2.034, 19.095], [7.313, 0.336, 15.856]]}, "structure_after_r2SCAN": {"cell_angstrom": [10.5, 10.5, 29.0], "elements": "O O Si O O O O Si O O O Si O O O Si O Si Si O O O O O O O Si O Si Si O O O Si O O Si O Si O Si O O O O Si O O Si O Si O O O O Si O O Si O O Si Si O O Si Si O Si Si O O O Hf O Hf O Hf Hf Hf Hf Hf O O O O O Hf O O O O O O O Hf O Hf O Hf O Hf O O Hf O Hf O Hf O O O Hf O O O O Hf O O O O O Hf O Hf Hf O O O Hf O Hf O O O O Hf O Hf O O O O O O O Tl Tl Ag Ag Tl Ag Tl O Ag", "tags": "011101100111100111110100110110010101000001100110000011000111101100001101111222121222221211121211222122211122121111222122121211211211111122222121111111111111", "positions_angstrom": [[8.967, 6.445, 8.373], [6.216, 1.044, 12.108], [0.826, 4.056, 13.563], [5.018, 6.764, 9.877], [9.405, 0.626, 8.259], [8.134, 5.72, 15.078], [9.006, 4.831, 10.404], [9.169, 3.607, 6.504], [5.308, 5.463, 5.545], [6.668, 5.426, 11.522], [4.006, 10.072, 12.312], [6.192, 6.924, 10.992], [2.439, 0.424, 14.644], [7.286, 8.563, 8.136], [1.901, 3.538, 7.786], [0.921, 2.132, 11.281], [10.543, 0.934, 10.582], [2.169, 4.303, 9.342], [9.408, 0.126, 9.768], [3.168, 9.238, 9.985], [4.008, 9.13, 7.625], [3.881, 4.415, 9.068], [6.119, 5.39, 7.978], [0.86, 5.498, 9.046], [8.042, 0.632, 10.471], [8.016, 3.002, 12.114], [3.455, 10.267, 8.621], [8.042, 3.066, 15.774], [2.566, 1.68, 13.666], [6.698, 5.622, 6.426], [3.082, 10.198, 5.464], [1.716, 2.944, 10.148], [2.336, 0.606, 7.797], [5.011, 0.592, 13.06], [7.866, 4.524, 6.079], [0.216, 3.245, 12.26], [9.377, 0.523, 6.632], [7.292, 7.122, 6.07], [1.704, 3.716, 6.183], [3.676, 7.601, 5.33], [1.979, 0.696, 6.202], [1.862, 1.286, 12.26], [5.396, 8.097, 11.782], [3.804, 6.419, 7.51], [4.608, 0.813, 9.144], [2.732, 5.95, 12.198], [6.776, 3.061, 10.15], [8.884, 2.026, 6.18], [8.414, 7.812, 9.047], [9.402, 3.874, 8.089], [4.685, 5.792, 8.701], [0.396, 0.261, 6.054], [10.283, 4.195, 14.78], [4.124, 5.485, 12.777], [2.661, 4.949, 5.62], [9.754, 5.168, 8.994], [0.123, 4.007, 5.822], [1.428, 5.496, 13.118], [7.655, 4.215, 11.052], [2.435, 5.333, 10.724], [7.588, 7.464, 10.395], [7.172, 8.71, 6.502], [8.9, 4.458, 15.61], [4.137, 1.961, 13.281], [8.358, 9.813, 6.134], [4.127, 9.036, 6.009], [3.829, 6.07, 5.927], [2.122, 2.226, 5.626], [3.858, 8.725, 11.468], [7.255, 1.828, 11.208], [5.762, 9.239, 5.837], [9.51, 8.959, 9.585], [2.851, 4.241, 17.609], [3.925, 10.284, 15.926], [9.695, 9.733, 17.67], [4.292, 9.264, 21.827], [0.79, 5.383, 23.307], [2.539, 1.427, 22.93], [4.197, 8.118, 17.992], [7.787, 4.02, 21.837], [6.067, 5.749, 19.229], [2.54, 6.68, 22.935], [9.53, 5.43, 21.355], [7.792, 7.828, 23.362], [9.528, 0.179, 21.344], [0.79, 7.825, 23.357], [2.537, 9.748, 17.572], [0.789, 4.017, 21.832], [7.685, 9.726, 19.471], [4.248, 9.44, 19.709], [6.22, 1.827, 17.98], [6.043, 8.149, 21.546], [5.945, 4.418, 17.65], [2.539, 5.429, 21.351], [0.891, 9.479, 19.722], [0.842, 8.422, 17.443], [7.787, 2.575, 23.359], [7.789, 9.266, 21.827], [9.536, 2.903, 21.543], [9.444, 5.522, 19.176], [9.539, 8.15, 21.543], [0.788, 9.265, 21.828], [7.784, 0.133, 23.301], [0.755, 4.694, 19.654], [8.021, 8.265, 17.924], [0.957, 1.498, 18.897], [9.535, 1.429, 22.929], [6.038, 2.903, 21.545], [2.495, 0.343, 19.272], [6.041, 5.432, 21.353], [4.333, 4.197, 19.743], [9.839, 7.161, 18.059], [7.657, 3.174, 17.765], [3.742, 1.643, 16.704], [4.291, 0.13, 23.3], [2.541, 2.9, 21.54], [0.79, 2.573, 23.352], [9.78, 0.387, 19.257], [6.037, 0.18, 21.341], [4.29, 7.824, 23.357], [7.796, 4.257, 19.603], [2.54, 8.15, 21.543], [7.843, 6.773, 19.487], [6.041, 6.679, 22.94], [7.82, 8.613, 16.047], [4.4, 2.999, 17.966], [6.038, 1.426, 22.93], [6.088, 7.318, 17.855], [4.286, 6.671, 19.468], [0.782, 0.132, 23.3], [5.823, 0.285, 19.187], [9.271, 4.592, 17.282], [2.643, 5.423, 19.182], [2.249, 7.084, 18.095], [0.593, 8.468, 15.581], [5.345, 9.89, 17.493], [7.786, 5.383, 23.317], [9.538, 6.68, 22.939], [4.286, 2.572, 23.359], [4.29, 4.016, 21.834], [2.537, 0.177, 21.347], [4.132, 1.536, 19.417], [4.29, 5.382, 23.309], [3.954, 8.267, 16.011], [2.757, 7.622, 11.957], [5.422, 0.042, 14.499], [1.976, 3.085, 14.194], [8.962, 7.7, 14.114], [5.43, 6.233, 15.055], [4.51, 3.616, 11.626], [0.965, 3.018, 17.154], [5.379, 2.363, 7.697], [1.598, 7.578, 9.637], [10.315, 0.099, 15.056], [8.784, 1.903, 18.676], [7.444, 0.286, 15.722]]}, "run_times": ["melt and quench of 2 cells with the learned potential PET-MAD, 64 runs (156 atoms): 1,989 to 6,281 s each on 4 vCPUs (AMD EPYC, Intel Xeon).", "r²SCAN relaxation, 124 runs (156 atoms): 122 to 889 s each on 16 vCPUs (AMD EPYC, Intel Xeon).", "HSE06 single point, 4 runs (156 atoms): 450 to 810 s each on 16 vCPUs (AMD EPYC, Intel Xeon)."]}